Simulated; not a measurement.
{"formula": "NiZr4(PO4)6", "space_group": "Pc", "property": "Bader charges", "method": {"name": "r²SCAN+U (U = 2.4 eV on Ni), with Bader's analysis of the density", "program": "our DFT code", "known_error": "In our tests on over 100 crystals, our DFT code's and VASP's mean charges of an element differed by 0.01 e in the median, and by about 0.3 e at most, in perchlorates, where our DFT code's match a calculation with all the electrons."}, "notes": ["Sites are numbered by element in the order of the structure's list, and are given only where an element's atoms differ by 0.05 e or more.", "A Bader charge is not an oxidation state: in a salt it's usually smaller, and in an alloy it also counts how the atoms share the space.", "Our own script averages the atoms' charges, and gives any maximum of the density on a bond between two like atoms of a non-metal or metalloid to those atoms.", "The remaining notes are on the crystal's structure and ground state.", "In our tests on oxides of divalent Mn or Ni, the gap in r²SCAN with a U was mostly too narrow, by up to 1.8 eV.", "r²SCAN+U can choose the wrong magnetic order, or give one to a crystal that really has none."], "caution": "The crystal's structure or ground state is in some doubt; see the notes after the results.", "structure": {"cell": {"a": 8.905, "b": 8.951, "c": 15.255, "beta": 125.29}, "sites": [["Ni", "2a", 0.0122, 0.0452, 0.0106], ["Zr", "2a", 0.0957, 0.305, 0.5601], ["Zr", "2a", 0.3253, 0.2686, 0.2985], ["Zr", "2a", 0.5824, 0.2227, 0.0582], ["Zr", "2a", 0.8135, 0.223, 0.7816], ["P", "2a", 0.2045, 0.3705, 0.8196], ["P", "2a", 0.4153, -0.0005, 0.1683], ["P", "2a", 0.4954, 0.5003, 0.1848], ["P", "2a", 0.7134, 0.1271, 0.5282], ["P", "2a", 0.9248, 0.3353, 0.0361], ["P", "2a", 0.9858, 0.1421, 0.3251], ["O", "2a", 0.011, 0.2578, 0.4066], ["O", "2a", 0.052, 0.3316, 0.8339], ["O", "2a", 0.0918, 0.2501, 0.1298], ["O", "2a", 0.1438, 0.3214, 0.707], ["O", "2a", 0.156, 0.142, 0.3234], ["O", "2a", 0.2267, 0.0853, 0.6025], ["O", "2a", 0.2349, 0.4599, 0.3297], ["O", "2a", 0.3422, 0.3866, 0.6118], ["O", "2a", 0.3788, 0.286, 0.904], ["O", "2a", 0.417, 0.0959, 0.2509], ["O", "2a", 0.4198, 0.0921, 0.0859], ["O", "2a", 0.449, 0.416, 0.2529], ["O", "2a", 0.5137, 0.3959, 0.1131], ["O", "2a", 0.5621, 0.2354, 0.449], ["O", "2a", 0.5716, 0.1122, 0.7248], ["O", "2a", 0.6465, 0.0335, 0.0062], ["O", "2a", 0.6775, 0.4153, 0.7562], ["O", "2a", 0.7689, 0.3486, 0.0483], ["O", "2a", 0.782, 0.1757, 0.642], ["O", "2a", 0.8102, 0.1696, 0.2147], ["O", "2a", 0.8785, 0.135, 0.5187], ["O", "2a", 0.869, 0.2299, 0.9397], ["O", "2a", 0.9745, 0.5103, 0.5181], ["O", "2a", 0.9671, 0.0145, 0.8652]], "relaxed_in": "r²SCAN+U (U = 2.4 eV on Ni)", "starting_structure": "a calculated one from the Materials Project"}, "values": {"mean_charges_e": {"Ni": 1.39, "Zr": 2.82, "P": 3.91, "O": -1.51}, "charges_of_unlike_sites_e": {"O1": -1.5, "O2": -1.5, "O3": -1.53, "O4": -1.5, "O5": -1.51, "O6": -1.5, "O7": -1.5, "O8": -1.48, "O9": -1.5, "O10": -1.51, "O11": -1.52, "O12": -1.52, "O13": -1.5, "O14": -1.5, "O15": -1.51, "O16": -1.52, "O17": -1.48, "O18": -1.51, "O19": -1.5, "O20": -1.53, "O21": -1.51, "O22": -1.49, "O23": -1.5, "O24": -1.5}, "mean_basin_volumes_Å3": {"Ni": 11.1, "Zr": 10.2, "P": 2.8, "O": 17.0}}, "ground_state": {"method": "r²SCAN+U", "program": "our DFT code", "energy_above_hull_meV_per_atom": 7, "magnetic_order": "ferromagnetic", "kind_of_order_is_decided_in_this_method": false}, "notes_on_the_results": {"notes": ["The basins leave out 4% of the cell, where the density is under 0.001 electrons per bohr³.", "The remaining notes are on the crystal's structure and ground state.", "The crystal's relaxation moved far from the starting structure.", "The magnetic order is undecided, since the lowest states are too close to rank with confidence. The spins lie 7.7 Å or more apart and hardly couple, so they would be paramagnetic at all but the lowest temperatures."]}, "run_times": {"this_property": ["Our DFT code, r²SCAN+U single point with Bader charges (70 atoms, 36 k-points, spin-polarised): 7.1 min on 16 vCPUs (AMD EPYC)."]}}